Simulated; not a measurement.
{"formula": "ScPd7P2", "space_group": "I4/mmm", "property": "relaxed structure and formation energy", "method": {"name": "r²SCAN", "program": "dft", "known_error": "On compounds other than oxides and halides in our tests, it missed measured formation enthalpies by 0.06 eV per atom and volumes by 1.6% on average. Its competing phases and elements may have used any of our builds. Put on one zero, their energies agreed within 0.13 meV per atom in nine of ten, but about one magnetic run in fifty ended in another state."}, "notes": ["A learned potential took the relaxation's first steps, and DFT finished it. No distortion of lower symmetry was looked for, except any that an order of spins or orbitals brings, so the crystal may be unstable against one.", "The hull is built from a list of measured and predicted phases of these elements, in the same method. Most of those were relaxed by a learned potential and then loosely by DFT, which in a few left the potential's cell as it was.", "In our tests the cohesive energies of 22 transition metals missed by 0.4 eV per atom on average, and a compound carries its elements' errors in proportion.", "The states at the Fermi level are averaged over about 0.1 eV.", "A label such as Pd1 counts that element's sites, in the structure's order.", "The formation energy is relative to hcp Sc (ferromagnetic in r²SCAN, unlike the real metal; the moments lower that metal by about 40 meV per Sc atom), fcc Pd (ferromagnetic in r²SCAN, unlike the real metal; the moments lower that metal by about 10 meV per Pd atom) and black P (measured enthalpies usually start from red P or else from white P, which lies higher).", "Our list of phases has no other structure of this formula, so none was compared."], "values": {"formation_energy_eV_per_atom": -0.696, "energy_above_hull_meV_per_atom": 30, "cohesive_energy_eV_per_atom": 4.65, "band_gap_eV": 0.0, "states_at_fermi_level_per_eV_per_atom": 0.4, "unenhanced_sommerfeld_coefficient_mJ_per_K2_per_mol_of_atoms": 0.93, "density_g_per_cm3": 9.2, "volume_Å3_per_atom": 15.37, "magnetic_order": "none", "dimensions_of_bonding": 3, "is_polar": false, "nearest_neighbours_Å": {"Pd–P": 2.39, "Sc–Pd": 2.81}, "neighbours": {"Sc": "12 Pd (4 at 2.81 and 8 at 2.85 Å) [cuboctahedron]", "Pd1": "4 Sc at 2.81 Å and 8 Pd at 2.85 Å [cuboctahedron]", "Pd2": "4 P at 2.48 Å and 6 Pd (4 at 2.81 and 2 at 2.83 Å) [PdP₄ tetrahedron]", "Pd3": "2 P at 2.39 Å (112° apart), 7 Pd (4 at 2.81, 1 at 2.83 and 2 at 2.85 Å) and 2 Sc at 2.85 Å", "P": "8 Pd (4 at 2.39 and 4 at 2.48 Å) [PPd₈ cube]"}, "shortest_distances_of_other_pairs_Å": {"Sc–Sc": 3.97}, "lowest_mixture_of_other_formulas": [{"formula": "ScPd5P", "space_group": "P4/mmm", "share_of_atoms": 0.525, "formation_energy_eV_per_atom": -0.804, "structure_is_from": "Alexandria"}, {"formula": "Pd3P", "space_group": "Pnma", "share_of_atoms": 0.4, "formation_energy_eV_per_atom": -0.509, "structure_is_from": "the Materials Project"}, {"formula": "ScPdP", "space_group": "Pnma", "share_of_atoms": 0.075, "formation_energy_eV_per_atom": -1.335, "structure_is_by_analogy": true}], "energy_above_that_mixture_meV_per_atom": 30}, "structure": {"cell": {"a": 3.972, "c": 19.484}, "sites": [["Sc", "2a", 0, 0, 0], ["Pd", "2b", 0, 0, 0.5], ["Pd", "4d", 0, 0.5, 0.25], ["Pd", "8g", 0, 0.5, 0.1048], ["P", "4e", 0, 0, 0.3266]], "relaxed_in": "r²SCAN", "before_relaxation": {"source": "a calculated one from the Alexandria database", "space_group": "I4/mmm", "cell": {"a": 4.005, "c": 19.605}, "sites": [["Sc", "2a", 0, 0, 0], ["Pd", "2b", 0, 0, 0.5], ["Pd", "4d", 0, 0.5, 0.25], ["Pd", "8g", 0, 0.5, 0.1047], ["P", "4e", 0, 0, 0.3267]]}}, "notes_on_the_results": {"notes": ["Through its 4 P, Pd2 shares edges with 6 Pd, and corners with 16 Pd (Pd–P–Pd 106 to 177°). Through its 2 P, Pd3 shares an edge with 1 Pd, and corners with 12 Pd (Pd–P–Pd 72 to 177°). That count leaves out Sc.", "No lower state came from starting with parallel or opposed spins."]}, "run_times": {"relaxation_and_ground_state": ["The learned potential PET-MAD, first guess at the structure, which DFT may not use (10 atoms): 15 s on 4 vCPUs (AMD EPYC).", "r²SCAN single point, 9 runs: from 9 s (10 atoms, 64 k-points, spin-polarised) to 30 s (20 atoms, 100 k-points, spin-polarised, light settings) on 4 vCPUs (AMD EPYC), summing to 2.4 min.", "r²SCAN single point, 2 runs (20 atoms, 100 k-points, spin-polarised, light settings): 14 s each on 16 vCPUs (AMD EPYC).", "r²SCAN relaxation (10 atoms, 256 k-points, 6 steps): 25 s on 4 vCPUs (AMD EPYC).", "r²SCAN single point with band energies (10 atoms, 288 k-points, bands at 157 k-points): 10 s on 16 vCPUs (AMD EPYC).", "Together these used 22 vCPU-minutes."]}}